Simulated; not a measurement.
{"formula": "CuInS2", "space_group": "I-42d", "property": "vacancy", "of": {"defect": "Cu vacancy", "charge": 0}, "method": {"name": "r²SCAN supercell, relaxed in a fixed cell", "program": "dft", "known_error": "In 25 pure metals the vacancy's energy was 0.3 eV from the measured one on average and up to 1.1 eV off, and five vacancies other than O's in compounds with a gap were 0.2 to 1.1 eV too low; no alloy or metallic compound was checked, and of magnetic compounds only two oxides, whose O vacancies were 0.3 and 0.9 eV too high."}, "notes": ["It is in a supercell of 64 atoms that repeats every 11.0 Å.", "In the compound the chemical potential of Cu is at most its element's, and wherever it is lower, the vacancy costs less by as much.", "This functional tends to spread holes that may really be localised, with a distortion and a deep level, and no starting structure was made to localise a single one.", "Only the neutral defect was calculated, though in a crystal with a gap a charged one may cost less.", "The remaining notes are on the crystal's structure and ground state.", "r²SCAN puts Cu's and Ag's filled d levels too high, so such a compound's gap is typically 0.6 to 1.1 eV too narrow, and can close."], "caution": "Some of these results are doubtful; see the notes after them.", "values": {"formation_energy_with_its_atom_put_in_its_element_eV": 0.67, "the_same_with_no_atom_moved_eV": 0.78, "element_as": "fcc Cu (space group Fm-3m)", "change_of_net_moment_muB": null}, "structure": {"cell": {"a": 5.522, "c": 11.131}, "sites": [["Cu", "4a", 0, 0, 0], ["In", "4b", 0, 0, 0.5], ["S", "8d", 0.2217, 0.25, 0.125]], "relaxed_in": "r²SCAN", "starting_structure": "a measured one from the Crystallography Open Database"}, "ground_state": {"method": "r²SCAN", "program": "dft", "energy_above_hull_meV_per_atom": 0, "magnetic_order": "none"}, "notes_on_the_results": {"notes": ["Relaxing moves the nearest atoms: 4 S by 0.02 Å inwards.", "It has no moment in this cell, where both spins share an odd number of electrons equally, though a lone vacancy would have at least one unpaired. The crystal's gap in r²SCAN is 0.36 eV, and the vacancy leaves 1.0 holes in the valence band or near it. Electrons or holes crowd the band of so small a cell, and an estimate of that, 0.07 eV, has been taken off the energy.", "A learned potential (PET-OMat) gave DFT its first guess, and found no other low minimum by pushing the atoms around this vacancy. Two further starting structures for DFT had a new bond between two of the vacancy's anions. Those gave no clearly lower form."]}, "run_times": {"this_property": ["The learned potential PET-OMat, relaxations of a supercell with a vacancy (63 atoms, 1 defect position): 34 s on 16 vCPUs (AMD EPYC).", "r²SCAN relaxation in a fixed cell, 4 runs (9 k-points): from 23 s (64 atoms, 4 steps) to 2.2 min (63 atoms, 8 steps) on 16 vCPUs, summing to 4.6 min.", "r²SCAN single point, 8 runs (63 atoms): from 18 s (9 k-points) to 70 s (9 k-points, spin-polarised) on 16 vCPUs (AMD EPYC), summing to 6.5 min.", "r²SCAN single point (8 atoms, 72 k-points): 8 s on 4 vCPUs (AMD EPYC).", "Together these used 3.1 vCPU-hours.", "Its runs, timed or not, include those on the perfect crystal, but not any shared ones behind its element's energy."]}}